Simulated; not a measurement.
{"formula": "Ru2ZrAl", "space_group": "P4/mmm", "property": "optical response and colour of a metal", "method": {"name": "r²SCAN", "program": "dft", "known_error": "In our tests on 21 metals, its reflectance near 633 nm missed the measured one by 4 percentage points in the median, but by 19 to 28 in copper, TiN and AuAl₂, and in an earlier test by 38 in VN."}, "notes": ["The spectrum is that of independent particles, without local fields or spin–orbit coupling. The free electrons' damping isn't calculated, but taken as 0.1 eV. The transitions between bands are smeared by 0.1 eV, and their lifetimes, which would smooth peaks and dips, are left out.", "A reflectance is a flat surface's at normal incidence, and the colour is that of its mirror reflection in daylight. They and ε are means over polarisations. The film is free-standing and has that mean ε, and the sunlight is AM1.5G. The sphere is far smaller than the wavelength, and a value for a range is a mean over photon energy. The dip is the lowest clear local minimum from 390 to 750 nm, and its place is only rough.", "The lowest plasmon is taken as the first energy at which ε₁ rises through zero with an ε₂ under 2, or under 5 if that zero is sharp. The strongest peak of energy loss can lie far higher. Over 8 eV ε₁ often grazes zero, so the plasmon can be many eV wide, and another zero could have counted. Its energy hasn't been tested against measurement."], "values": {"unscreened_plasma_energy_of_free_electrons_eV": 5.31, "least_unscreened_plasma_energy_over_polarisations_eV": 4.81, "polarisation_of_plasmon_and_onset": "along c", "lowest_plasmon_eV": 15.81, "interband_onset_eV": null, "reflectance_percent": {"450 nm": 46, "550 nm": 44, "633 nm": 39, "650 nm": 38}, "permittivity_at_633_nm": {"ε1": 13, "ε2": 12}, "dip_in_reflectance": {"wavelength_nm": 690, "reflectance_percent": 36}, "interband_ε2": {"0.5 eV": 32, "0.75 eV": 17, "1 eV": 7.4, "1.25 eV": 11, "1.5 eV": 11, "2 eV": 13, "3 eV": 16, "5 eV": 14}, "colour_CIELAB": {"L*": 72, "a*": -3, "b*": -3, "C*": 4}, "sunlight_absorbed_by_an_opaque_piece_percent": 49, "daylight_through_a_10_nm_film_percent": 27, "width_of_hyperbolic_range_eV": 0.0, "absorption_of_a_small_sphere_in_water_um2_per_um3": {"400 to 700 nm": 8.6, "700 to 1350 nm": 9.0}, "mean_interband_ε2_from_800_to_2500_nm": 14}, "structure": {"cell": {"a": 4.378, "c": 3.189}, "sites": [["Ru", "2e", 0, 0.5, 0.5], ["Zr", "1a", 0, 0, 0], ["Al", "1c", 0.5, 0.5, 0]], "relaxed_in": "r²SCAN", "starting_structure": "a calculated one from the Open Quantum Materials Database"}, "ground_state": {"method": "r²SCAN", "program": "dft", "energy_above_hull_meV_per_atom": 2, "magnetic_order": "none"}, "notes_on_the_results": {"notes": ["The free electrons' plasma energy is 5.31 eV (4.8 across c and 6.2 along c). The plasmon is given for light polarised along c, where the crystal conducts best. That polarisation's ε₁ first rises through zero at 1.70 eV, but with an ε₂ of 5.6 that is too damped to count as a plasmon. The lowest zero that is sharp, or has little loss, is the plasmon at 15.81 eV.", "Up to 8 eV, the mean ε₂ of the transitions between bands has a local peak of 28 at 3.6 eV. For light polarised along c, the ε₂ of the transitions between bands is already over 1 at 0.3 eV, the lowest energy that is looked at, so no onset is given. A clear window, in which it stays under 1 just above the plasmon, is looked for only where the plasmon lies under 5 eV.", "At 633 nm, by axis, ε is 16 + 16i across c and 6.3 + 5.1i along c. Depending on the polarisation, it reflects 45% across c and 26% along c, a contrast of 19 points.", "Between 0.5 and 5 eV, a small sphere of it in water absorbs with its most prominent peak at 1.63 eV, where its cross-section for each volume is 13 μm² per μm³ and ε is −2.3 + 6.1i for the polarisation that absorbs most. By 5 eV that cross-section has risen further, to 39. The sphere's plasmon needs ε₁ near −3.5 and a small ε₂.", "From 1.13 eV to 1.70 eV, ε₁ is negative for one polarisation and positive for another, and that is the widest of several such stretches. But to count as hyperbolic it has to be larger in size than ε₂ in both, and no such range is 0.05 eV wide. Within that stretch it comes nearest at 1.55 eV, where ε is 8.6 + 13i across c and −5.0 + 7.5i along c."]}, "run_times": {"this_property": ["r²SCAN single point with independent-particle optics (4 atoms, 900 k-points, 225-point k-mesh for the optics, 59 bands, k·p interpolation between the k-points): 28 s on 4 vCPUs (AMD EPYC)."]}}